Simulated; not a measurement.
{"formula": "Mn8Co2C", "space_group": "Pmmm", "property": "Bader charges", "method": {"name": "r²SCAN, with Bader's analysis of the density", "program": "our DFT code", "known_error": "In our tests on over 100 crystals, our DFT code's and VASP's mean charges of an element differed by 0.01 e in the median, and by about 0.3 e at most, in perchlorates, where our DFT code's match a calculation with all the electrons."}, "notes": ["Sites are numbered by element in the order of the structure's list, and are given only where an element's atoms differ by 0.05 e or more.", "A Bader charge is not an oxidation state: in a salt it's usually smaller, and in an alloy it also counts how the atoms share the space.", "Our own script averages the atoms' charges, and gives any maximum of the density on a bond between two like atoms of a non-metal or metalloid to those atoms.", "Electrons between the atoms, as in an electride, count as an atom's unless the density has a maximum there.", "The remaining notes are on the crystal's structure and ground state.", "r²SCAN puts the magnetic metals Cr, Fe and Co too low in energy beside many of their compounds, so one that has been made can seem unstable, most of all where that element is among its competing phases.", "r²SCAN can give a metal moments that are too large, or that the real one lacks, and can choose the wrong order.", "r²SCAN's large moments on Mn made several metals' volumes over 5% too large in our tests."], "structure": {"cell": {"a": 3.072, "b": 4.082, "c": 10.707}, "sites": [["Mn", "1a", 0, 0, 0], ["Mn", "1f", 0.5, 0.5, 0], ["Mn", "2q", 0, 0, 0.3777], ["Mn", "2r", 0, 0.5, 0.1914], ["Mn", "2t", 0.5, 0.5, 0.3818], ["Co", "2s", 0.5, 0, 0.1897], ["C", "1d", 0.5, 0, 0.5]], "relaxed_in": "r²SCAN", "starting_structure": "a calculated one from the Alexandria database"}, "values": {"mean_charges_e": {"Mn": 0.32, "Co": -0.54, "C": -1.51}, "charges_of_unlike_sites_e": {"Mn1": 0.23, "Mn2": 0.03, "Mn3": 0.47, "Mn4": 0.26, "Mn5": 0.43}, "mean_basin_volumes_Å3": {"Mn": 12.0, "Co": 13.8, "C": 10.8}}, "ground_state": {"method": "r²SCAN", "program": "our DFT code", "energy_above_hull_meV_per_atom": 158, "magnetic_order": "antiferromagnetic"}, "notes_on_the_results": {"notes": ["The remaining notes are on the crystal's structure and ground state.", "The crystal's relaxation began in space group P4/mmm with 11 atoms in the primitive cell, and didn't keep that symmetry."]}, "run_times": {"this_property": ["Our DFT code, r²SCAN single point with Bader charges (22 atoms, 392 k-points, spin-polarised): 4.6 min on 16 vCPUs (Intel Xeon)."]}}